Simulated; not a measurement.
{"series": "A molecule parts over two of the surface's atoms (the etchant: HCl; the proton's relay: none; the atoms to which its halves are drawn: a cation and NH₂)", "what_changes": "the surface and its site", "about": "These values are gathered from the members' own records, and the series may have further members that aren't given here. A pair of members is compared in the methods that have both. The methods disagree on it if two put it in opposite orders, each by more than any stated margin, and it's otherwise too close to tell if one is within that margin. Signs are counted likewise. A percentage is null where the mean size is within the margin. Agreement between methods doesn't show that they're right.", "quantities": [{"quantity": "the adsorption energy, in eV", "methods_and_checks": ["Plane-wave PAW DFT on slabs in the DFT code, with no zero-point terms. A learned potential proposed the structures, r²SCAN+rVV10 converged them, and any other method is a single point on those. This sort of step hasn't been checked against measurements. Where 17 saddles from the same search were set against experiments, mostly for small molecules on silicon and metals, r²SCAN+rVV10's energy from the gas was off by 0.38 eV on average (70% of their mean size), and too low in 16. RPBE has no dispersion term, so can put a state that dispersion binds, as it does a large adsorbed molecule, far too high. The methods' agreement is therefore also counted without it."], "members": [{"member": "GaN(0001), with NH₂ on three in four of the top Ga atoms and NH₃ on the rest; Ga and NH₂", "note": "Its own record lists a doubt. Its path starts with one bond already parted, for which no saddle was located. In its adsorbed complex a proton is shared or has passed to a base. Its path frees another of the surface's groups than the named one.", "r²SCAN+rVV10": -1.18, "HSE06-D3(BJ)": -1.24, "rev-vdW-DF2": -1.07, "RPBE": -0.68, "ωB97M-V": -1.03}, {"member": "aminated monoclinic HfO₂(001), with 3.8 bridging NH₂ and 3.8 bridging OH per nm²; Hf and NH₂", "r²SCAN+rVV10": -0.34, "HSE06-D3(BJ)": -0.37, "rev-vdW-DF2": -0.3, "RPBE": 0.03, "ωB97M-V": -0.26}], "agreement": {"margin": 0.03, "all methods but RPBE": {"on_each_member's_sign": {"agree": 2, "disagree": 0}, "on_each_pair's_order": {"agree": 1, "disagree": 0}}, "all methods": {"on_each_member's_sign": {"agree": 1, "disagree": 0, "too_close_to_tell": 1}, "on_each_pair's_order": {"agree": 1, "disagree": 0}}, "HSE06-D3(BJ) against r²SCAN+rVV10": {"on_each_member's_sign": {"agree": 2, "disagree": 0}, "on_each_pair's_order": {"agree": 1, "disagree": 0}, "mean_difference": -0.045, "mean_absolute_difference_as_percent_of_the_mean_size": 5.9, "mean_absolute_difference_in_changes_between_members_as_percent_of_their_mean_size": 3.6}, "rev-vdW-DF2 against r²SCAN+rVV10": {"on_each_member's_sign": {"agree": 2, "disagree": 0}, "on_each_pair's_order": {"agree": 1, "disagree": 0}, "mean_difference": 0.075, "mean_absolute_difference_as_percent_of_the_mean_size": 9.9, "mean_absolute_difference_in_changes_between_members_as_percent_of_their_mean_size": 8.3}, "ωB97M-V against r²SCAN+rVV10": {"on_each_member's_sign": {"agree": 2, "disagree": 0}, "on_each_pair's_order": {"agree": 1, "disagree": 0}, "mean_difference": 0.115, "mean_absolute_difference_as_percent_of_the_mean_size": 15.1, "mean_absolute_difference_in_changes_between_members_as_percent_of_their_mean_size": 8.3}, "RPBE against r²SCAN+rVV10": {"on_each_member's_sign": {"agree": 1, "disagree": 0, "too_close_to_tell": 1}, "on_each_pair's_order": {"agree": 1, "disagree": 0}, "mean_difference": 0.435, "mean_absolute_difference_as_percent_of_the_mean_size": 57.2, "mean_absolute_difference_in_changes_between_members_as_percent_of_their_mean_size": 15.5}}}, {"quantity": "the reaction energy, in eV", "methods_and_checks": ["Plane-wave PAW DFT on slabs in the DFT code, with no zero-point terms. A learned potential proposed the structures, r²SCAN+rVV10 converged them, and any other method is a single point on those. This sort of step hasn't been checked against measurements. Where 17 saddles from the same search were set against experiments, mostly for small molecules on silicon and metals, r²SCAN+rVV10's energy from the gas was off by 0.38 eV on average (70% of their mean size), and too low in 16. RPBE has no dispersion term, so can put a state that dispersion binds, as it does a large adsorbed molecule, far too high. The methods' agreement is therefore also counted without it."], "members": [{"member": "GaN(0001), with NH₂ on three in four of the top Ga atoms and NH₃ on the rest; Ga and NH₂", "note": "Its own record lists a doubt. In its adsorbed complex a proton is shared or has passed to a base. Its path frees another of the surface's groups than the named one. It's to the lowest product found.", "r²SCAN+rVV10": -1.33, "HSE06-D3(BJ)": -1.39, "rev-vdW-DF2": -1.29, "RPBE": -1.27, "ωB97M-V": -1.34}, {"member": "aminated monoclinic HfO₂(001), with 3.8 bridging NH₂ and 3.8 bridging OH per nm²; Hf and NH₂", "note": "It's to the lowest product found. The path's own is -0.20 eV in r²SCAN+rVV10.", "r²SCAN+rVV10": -0.58, "HSE06-D3(BJ)": -0.63, "rev-vdW-DF2": -0.54, "RPBE": -0.58, "ωB97M-V": -0.57}], "agreement": {"margin": 0.03, "all methods but RPBE": {"on_each_member's_sign": {"agree": 2, "disagree": 0}, "on_each_pair's_order": {"agree": 1, "disagree": 0}}, "all methods": {"on_each_member's_sign": {"agree": 2, "disagree": 0}, "on_each_pair's_order": {"agree": 1, "disagree": 0}}, "HSE06-D3(BJ) against r²SCAN+rVV10": {"on_each_member's_sign": {"agree": 2, "disagree": 0}, "on_each_pair's_order": {"agree": 1, "disagree": 0}, "mean_difference": -0.055, "mean_absolute_difference_as_percent_of_the_mean_size": 5.8, "mean_absolute_difference_in_changes_between_members_as_percent_of_their_mean_size": 1.3}, "rev-vdW-DF2 against r²SCAN+rVV10": {"on_each_member's_sign": {"agree": 2, "disagree": 0}, "on_each_pair's_order": {"agree": 1, "disagree": 0}, "mean_difference": 0.04, "mean_absolute_difference_as_percent_of_the_mean_size": 4.2, "mean_absolute_difference_in_changes_between_members_as_percent_of_their_mean_size": 0.0}, "ωB97M-V against r²SCAN+rVV10": {"on_each_member's_sign": {"agree": 2, "disagree": 0}, "on_each_pair's_order": {"agree": 1, "disagree": 0}, "mean_difference": 0.0, "mean_absolute_difference_as_percent_of_the_mean_size": 1.0, "mean_absolute_difference_in_changes_between_members_as_percent_of_their_mean_size": 2.7}, "RPBE against r²SCAN+rVV10": {"on_each_member's_sign": {"agree": 2, "disagree": 0}, "on_each_pair's_order": {"agree": 1, "disagree": 0}, "mean_difference": 0.03, "mean_absolute_difference_as_percent_of_the_mean_size": 3.1, "mean_absolute_difference_in_changes_between_members_as_percent_of_their_mean_size": 8.0}}}]}